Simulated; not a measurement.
{"formula": "CdSe", "space_group": "F-43m", "property": "point defect", "of": {"defect": "In on Cd's site"}, "method": {"name": "r²SCAN+rVV10 supercell at one k-point, searched from several starting structures in PBEsol, corrected for its size, and set against HSE06's band edges", "program": "VASP 6.6.1, with our DFT code for the band edges and the permittivity, and pydefect 0.10.1 for the correction", "known_error": "Twenty donors' levels were 0.15 eV from measured ones on average, but the seven deeper than 0.1 eV were 0.4 off and the worst 1.4; formation energies were 0.5 eV off for Schottky and Frenkel pairs, nearly all in halides, and a like calculation of neutral oxygen vacancies was 0.8 eV off."}, "notes": ["Charges from +1 to −1 were calculated, in a supercell of 54 atoms whose images lie 12.9 Å apart. There, at one mean-value k-point, away from Γ, VASP relaxed eight defect structures with PBEsol, and then, with r²SCAN+rVV10, the best at each charge that the defect held. A relaxation stops, often at its first step in the second functional, once it is predicted to gain under 4 meV more in the first or 8 meV in the second, and that gain is counted. One that runs out of steps may have up to 50 meV left. The size correction (after Kumagai and Oba) uses a static permittivity of 9.9.", "A DX centre isn't ruled out, since the search has missed that deep state of charge −1 in other such donors. Only the nearest neighbours are listed, so longer bonds may be left out."], "caution": "Some of these results are doubtful; see the notes after them.", "values": {"host_band_gap_eV": 1.52, "stable_charges": [1, 0], "transition_levels": [{"charges": "+1/0", "above_valence_band_eV": 1.51, "below_conduction_band_eV": 0.01, "kind": "shallow donor"}], "formation_energy_with_fermi_level_at_valence_band_top_eV": {"+1": -1.24, "0": 0.26}, "formation_energy_with_fermi_level_in_mid_gap_eV": -0.48, "growth_for_these_energies": {"favours_the_defect": "most", "chemical_potentials_from_elements_at_0_K_eV": {"In": 0.0, "Cd": -0.14}, "in_equilibrium_with": ["solid InSe from the Materials Project"]}}, "structure": {"cell": {"a": 6.101}, "sites": [["Cd", "4a", 0, 0, 0], ["Se", "4c", 0.25, 0.25, 0.25]], "relaxed_in": "r²SCAN+rVV10", "starting_structure": "a calculated one from the Materials Project"}, "ground_state": {"method": "r²SCAN+rVV10", "program": "our DFT code", "energy_above_hull_meV_per_atom": 0, "magnetic_order": "none"}, "notes_on_the_results": {"notes": ["Aligned by the mean electrostatic potential, HSE06's valence-band top lies 0.27 eV below r²SCAN+rVV10's, and its conduction-band bottom 0.25 eV above r²SCAN+rVV10's, whose gap is 1.01 eV with the supercell's settings. Unless it is said below, a deep level stays put while those edges move, so its depth changes by that edge's shift.", "The level (+1/0) is shallow: no deeper state of its electron was found by a search that began in PBEsol, and a hydrogen-like model with a calculated band mass of 0.11 free-electron masses binds it by roughly 0.015 eV.", "At a charge of +1, it has 4 Se at 2.60 Å, where Cd had 4 Se at 2.64 Å.", "With the Fermi level at the valence-band top, the formation energy is 3.64 eV at a charge of −1. By these runs that charge is never stable, and in a larger cell the defect may not keep it.", "With the Fermi level less than 1.24 eV above the valence-band top its energy is below zero, so it would form until it had pushed the Fermi level back.", "The remaining notes are on the crystal's structure and ground state.", "At its size, the gap in r²SCAN+rVV10 is typically 20 to 40% too narrow, by our tests, and can be under half the real one."]}, "run_times": {"this_property": ["Our DFT code, r²SCAN single point, 2 runs (2 atoms): 3 s (6×6×6 k-mesh) and 4 s (9×9×9 k-mesh) on 4 vCPUs (Intel Xeon).", "Our DFT code, r²SCAN single point with band energies, 3 runs (2 atoms): from 3 s (6×6×6 k-mesh, bands at 2 k-points) to 4 s (7×7×7 k-mesh, bands at 4 k-points) on 4 vCPUs, summing to 11 s.", "Our DFT code, HSE06 single point with band energies (2 atoms, 7×7×7 k-mesh, bands at 1 k-point): 12 s on 16 vCPUs (AMD EPYC).", "Our DFT code, r²SCAN DFPT Γ-point phonons, permittivity and Born charges with their ground state (2 atoms, 7×7×7 k-mesh, 10×10×10 k-mesh for the density and further k-points of its own for the field's response): 19 s on 4 vCPUs (AMD EPYC).", "pydefect, finite-size charge corrections, 9 runs: 2 to 3 s each on 4 vCPUs, summing to 22 s.", "Its runs, timed or not, include those on the perfect crystal, and any on an element, but not those behind its hull of competing phases."]}}